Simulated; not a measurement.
{"formula": "HfGe2", "space_group": "Fddd", "property": "orbital make-up of the electronic states", "method": {"name": "r²SCAN, with Löwdin's projections of the states", "program": "our DFT code", "known_error": "In our tests on 61 crystals, our DFT code and VASP agreed within 0.05 eV on a centre and 1 point on a share nine times in ten, but another choice of orbitals often changes a share by 10 to 60% of itself, and typically moves a centre by 0.1 eV, or by 0.3 for an early metal's d and 0.7 for a metal's p."}, "notes": ["Our DFT code projects the states on free atoms' orbitals, made orthogonal by Löwdin's method, and our own script averages over energy, so counts and shares are approximate.", "A shell's centre is the mean energy of the middle 80% of its filled states, over all its element's atoms, and its marks are the means around their 10% and 90% points. Its count includes its share of the bonds, so a formally empty shell has one too.", "Energies are from the Fermi level, and states are counted down to −17 eV. A shell may have gaps between its marks, so its centre is a mean and needn't be a level. Weight in a distant band can pull a mark far out, and the centre too.", "Densities of states are of both spins, and are converged to about 5%, except beside narrow peaks and in dips. Those at the Fermi level are averaged over about 0.1 eV, so beside a steep edge they take in its tail.", "The rest of the states lies in shells that aren't named, such as most elements' outer s, or in no orbital, as between the atoms. Most metals' empty p shells aren't projected on, so their neighbours' counts and shares take in part of that weight.", "These states are calculated without spin–orbit coupling, which would split Hf 5d."], "structure": {"origin_choice": 2, "cell": {"a": 5.217, "b": 8.911, "c": 9.076}, "sites": [["Hf", "8a", 0.125, 0.125, 0.125], ["Ge", "16f", 0.125, 0.4638, 0.125]], "relaxed_in": "r²SCAN", "starting_structure": "a guess, made by putting other elements into a known structure and scaling its cell"}, "values": {"filled_shells": {"Hf 5d": {"electrons_per_atom": 3.2, "centre_eV": -2.55, "lower_mark_eV": -8.0, "upper_mark_eV": -0.5}, "Ge 4s": {"electrons_per_atom": 1.4, "centre_eV": -8.47, "lower_mark_eV": -11.6, "upper_mark_eV": -3.5}, "Ge 4p": {"electrons_per_atom": 2.7, "centre_eV": -3.45, "lower_mark_eV": -8.8, "upper_mark_eV": -1.0}}, "states_at_the_fermi_level_per_eV_per_atom": 0.32, "mean_states_per_eV_per_atom_in_ranges_from_the_fermi_level": {"−1.5 to 0 eV": 0.54, "−0.3 to 0 eV": 0.33, "0 to 0.3 eV": 0.29, "0 to 1.5 eV": 0.31}, "shares_at_the_fermi_level_percent": {"Hf 5d": 55, "Ge 4p": 37, "Ge 4s": 5, "the rest": 3}, "states_at_the_fermi_level_per_eV_per_atom_of_its_element": {"Hf 5d": 0.52, "Ge 4s": 0.025, "Ge 4p": 0.17}}, "ground_state": {"method": "r²SCAN", "program": "our DFT code", "energy_above_hull_meV_per_atom": 48, "magnetic_order": "none"}, "notes_on_the_results": {"notes": ["Within 1.5 eV of the Fermi level the density of states, per eV and atom and averaged over about 0.1 eV, is highest (0.80) at −1.30 eV. Within 1.5 eV of the Fermi level it is lowest (0.26) at +0.45 eV.", "The remaining notes are on the crystal's structure and ground state.", "The crystal lies 48 meV per atom above another structure of this formula, a measured one (COD 2310673) in space group Cmcm."]}, "run_times": {"this_property": ["Our DFT code, r²SCAN single point with density of states (6 atoms, 9×9×9 k-mesh, 16×16×16 k-mesh for the density of states): 25 s on 16 vCPUs (AMD EPYC)."]}}